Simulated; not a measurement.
{"formula": "Ba2CeBr8", "space_group": "C2/m", "property": "effective masses", "method": {"name": "r²SCAN+rVV10 without spin–orbit coupling or phonons, as the bare bands' conductivity masses, averaged over each edge's carriers at 300 K", "program": "The DFT code and BoltzTraP2 26.3.1"}, "notes": ["A carrier's mass is the harmonic mean over directions.", "The distance to the next band is the least at one k-point, among the states within 0.1 eV of the edge.", "A density-of-states mass gives the effective density of states at 300 K, and can lie under the conductivity mass where a band isn't parabolic.", "Values are capped at 50 mₑ. A heavier mass is only rough, and the interpolation's noise can make it far too light.", "Coordinates of k are in the reciprocal axes of the conventional cell.", "The remaining notes are on the crystal's structure and ground state.", "r²SCAN leaves the 4f electron of trivalent Ce at the Fermi level, which can make an insulator a metal. A partly filled 4f shell has several states in r²SCAN, and a calculation can end in one that is up to 0.1 eV per atom above the lowest."], "caution": "Some of these results are doubtful; see the notes after them.", "structure": {"cell": {"a": 16.054, "b": 6.826, "c": 7.962, "beta": 95.23}, "sites": [["Ba", "4i", 0.1416, 0, 0.5598], ["Ce", "2a", 0, 0, 0], ["Br", "4i", 0.1713, 0, 0.9711], ["Br", "4i", 0.3141, 0, 0.4128], ["Br", "8j", 0.0192, 0.2568, 0.2719]], "relaxed_in": "r²SCAN+rVV10", "starting_structure": "a calculated one from the Alexandria database"}, "values": {"electron_mass_mₑ": "over 50", "electron_masses_by_direction_mₑ": {"along b": "over 50", "at 3° from a": "over 50", "at 3° from the normal to the ab plane": "over 50"}, "electron_density_of_states_mass_mₑ": 30, "effective_density_of_conduction_states_at_300_K_per_cm3": 4.2e+21, "conduction_bottom_at": "Γ", "distance_to_the_next_conduction_band_eV": 0.1, "hole_mass_mₑ": 1.1, "hole_masses_by_direction_mₑ": {"along b": 0.44, "along c": 2.2, "normal to the bc plane": "over 50"}, "hole_density_of_states_mass_mₑ": 2.9, "effective_density_of_valence_states_at_300_K_per_cm3": 1.2e+20, "valence_top_at": "zone-boundary point k = (1, 0, 0)", "distance_to_the_next_valence_band_eV": 0.04}, "ground_state": {"method": "r²SCAN+rVV10", "program": "dft", "energy_above_hull_meV_per_atom": 108, "magnetic_order": "none"}, "notes_on_the_results": {"notes": ["Electrons, whose edge lies at Γ: 2300 mₑ along b, 8600 at 3° from a and 26000 at 3° from the normal to the ab plane, with a harmonic mean of 5000. Their density-of-states mass, with all bands and valleys, is 30.2 mₑ. At the edge's own wavevector, the next band lies 0.15 eV higher. Among the states within 0.1 eV of the edge, that vertical distance falls to about 0.10 eV.", "The valence band comes within 0.02 eV of its top at Γ too.", "Holes, whose edge lies at the zone-boundary point k = (1, 0, 0): 0.44 mₑ along b, 2.21 along c and over 170 normal to the bc plane, with a harmonic mean of 1.11. Their band comes within 0.02 eV of that edge at Γ, where the gap counts as direct. Their density-of-states mass, with all bands and valleys, is 2.90 mₑ. At the edge's own wavevector, the next band lies 0.23 eV lower. Among the states within 0.1 eV of the edge, that vertical distance falls to about 0.04 eV.", "HSE06 puts the conduction bottom at zone-boundary point k = (0.5, 0.5, 0), so the electrons' masses may differ from these.", "With spin–orbit coupling the conduction bottom is at a point near k = (0.94, 0.39, 0), so the electrons' masses may differ from these.", "The gap of these bands, 1.04 eV, is well under HSE06's with spin–orbit coupling, 2.00, so their edges may be other states than the real ones, or have other shapes.", "The conduction band may be cerium's 4f, which r²SCAN misplaces.", "The remaining notes are on the crystal's structure and ground state.", "At its size, the gap in r²SCAN+rVV10 is typically 20 to 40% too narrow, by our tests, and can be under half the real one.", "Its Ce comes out tetravalent, with no moment, which is doubtful in a compound without N, O, F or Cl: in our tests Ce was trivalent in all 30 such compounds that had a gap and a measured structure, though most of their formulas ask for that. So the real crystal, if it exists, may have moments on Ce, and then a narrower gap or none, whatever the method's usual error."], "on_the_method": {"known_error": "We have no test on bands as narrow as its electrons', whose masses depend strongly on the functional, and whose real carriers often hop as small polarons."}}, "run_times": {"this_property": ["r²SCAN+rVV10 single point with band energies, 5 runs (11 atoms, 30 k-points): from 11 s (bands at 37 k-points) to 1.9 min (bands at 320 k-points) on 16 vCPUs (Intel Xeon), summing to 3.1 min.", "r²SCAN+rVV10 single point with band energies (11 atoms, 30 k-points, bands at 2 k-points): 9 s on 4 vCPUs (Intel Xeon).", "BoltzTraP2, band interpolation and Boltzmann transport (11 atoms, 13 bands, 461 irreducible k-points): 6 s on 4 vCPUs (AMD EPYC).", "Together these used 50 vCPU-minutes."]}}